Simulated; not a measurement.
{"material": "Fm-3m Pt(100) on P6₃/mcm Sc₅Si₃(10-10)", "family": "joints between two conductors", "design": {"substrate": "Sc5Si3", "film": "Pt", "fit": 1}, "method": "One abrupt interface between two stoichiometric slabs in vacuum, at 0 K, with the film strained to the substrate. Indices are on the axes of each space group's standard setting. Each crystal was relaxed beforehand in r²SCAN+rVV10 in VASP. The learned potential PET-MAD ranked its faces and endings, and with D3 chose the arrangement, and but for magnetic metals and some other magnets set the film's thinning and inner displacements and each slab's far face, which DFT holds as they are. r²SCAN+rVV10 in our DFT code (PAW, 480 eV, dipole correction) relaxed up to 6 Å on each side of the interface, and the same atoms of each slab alone, for up to three pairs of endings. The values are those of the pair with the highest work of separation less the cost of its two cuts, which is the potential's less what the bare slabs gain in DFT.", "check_against_measurements": {"summary": "The works were compared with published values for 30 pairs. The 6 pairs of solid elements, whose values rest on estimated surface energies, were 0.27 J/m² off (root mean square), but the 24 of a metal on a carbide, nitride or boride, mostly measured as liquid drops and then raised by 28% (the median by which the solid metals' calculated surface energies exceed their liquids' measured surface tensions), were 1.3 J/m² too high on average, and their differences hardly beat predicting none (1.15 against 1.26 J/m²). The work functions of 41 faces, nearly all of elements, were 0.31 eV off, and 0.11 eV too low on average. Works between other compounds, and the distance, are unchecked. About a fifth of the library was added after this comparison: most of its magnets, ordered alloys and semimetals, every crystal of over 24 atoms, and those with Pr, Nd or a noble gas.", "properties": {"work of separation": {"bar": "missed, with an error in a change of 1.18 J/m², against a bar of 0.45 and 1.44 for predicting no change", "least_change_taken_as_resolved": "1.45 J/m²"}, "contact potential": {"bar": "missed, with an error in a change of 0.41 eV, against a bar of 0.30 and 0.82 for predicting no change", "least_change_taken_as_resolved": "0.45 eV"}}}, "warnings": ["Nothing tests how far the two crystals would react in time, or whether this interface could be grown. Other faces, endings or oxygen contents can give very different values."], "caution": "Some of these results are doubtful; see the notes after them.", "substrate": {"formula": "Sc5Si3", "space_group": "P6_3/mcm", "lattice_lengths_A": [7.882, 7.882, 5.826], "face": "(10-10)", "cells_in_the_ending": 1, "outer_planes_before_relaxing": "Sc₂, Sc₂ at 0.6 Å, Si₂ at 1.0 Å, Si₂ at 2.5 Å", "on_the_relaxed_bare_face": "each element's outermost atom lies at a depth of 0.0 Å for Sc and 0.7 Å for Si", "bare_work_function_eV": 3.12}, "film": {"formula": "Pt", "space_group": "Fm-3m", "lattice_lengths_A": [3.935, 3.935, 3.935], "face": "(100)", "cells_in_the_ending": 1, "outer_planes_before_relaxing": "Pt, Pt at 2.0 Å", "note": "The lattice lengths are the unstrained crystal's, and the bare levels the strained film's.", "bare_work_function_eV": 5.81}, "fit": "12 cells of Pt(100) on 2 of Sc₅Si₃(10-10), with [010] along [1-210], in 91.8 Å² and 136 atoms; the film is strained by +0.1% and −1.3% in the plane and +1.1% along its normal", "values": {"work_of_separation_J_per_m2": 5.31, "shortest_distance_across_A": 2.35, "contact_potential_eV": 2.69}, "standard_errors": {"work_of_separation_J_per_m2": 0.01, "contact_potential_eV": 0.75, "shortest_distance_across_A": 0.03}, "definitions": {"work_of_separation_J_per_m2": "The energy to part the interface into two relaxed slabs, with the film still strained.", "shortest_distance_across_A": "The shortest distance between an atom of the substrate and one of the film.", "contact_potential_eV": "The film's work function less the substrate's, on the bare faces that join.", "standard_errors": "Rough allowances for tied endings, a field in a slab, charge in r²SCAN's bands or a semimetal's gap on the k-mesh. They aren't statistical, and leave out the method's own error."}, "search": ["the learned potential PET-MAD, with D3's dispersion, relaxed 30 placings of 3 pairs of endings, and has a work of separation of 5.42 J/m² for this one", "Sc₅Si₃ ends, before relaxing and in one cell of its face, in Sc₂, Sc₂ at 0.6 Å, Si₂ at 1.0 Å, Si₂ at 2.5 Å"], "other_endings": ["in the same DFT with Sc₅Si₃ ending in Si₂, Sc₂ at 0.4 Å, Sc₂ at 1.0 Å, Sc₂Si₂ at 2.7 Å, which ranks 0.03 J/m² behind: contact potential +1.18 eV and work of separation 5.30 J/m², with a bare work function of 4.63 eV for Sc₅Si₃ and Pt–Si nearest across (its joined cell's furthest atom, of Si, moved 0.80 Å)", "in the same DFT with Sc₅Si₃ ending in Sc₂Si₂, Sc₂ at 1.6 Å, Sc₂ at 2.3 Å, Si₂ at 2.7 Å, which ranks 0.28 J/m² behind: contact potential +2.48 eV and work of separation 5.03 J/m², with a bare work function of 3.33 eV for Sc₅Si₃ and Pt–Si nearest across (its joined cell's furthest atom, of Pt, moved 1.45 Å; less sure, for a rearranged joined cell and the start of a reaction or of mixing)", "another pair of endings ties with the first, in this ranking or in the potential's alone, so its values could have come first"], "bonding": "shortest distance across 2.35 Å (Pt–Si, the film's atom first); contacts within 1.17 times their covalent radii and 0.7 Å of both atoms' shortest: Pt–Si 4.4 per nm² at 2.35–2.44 Å, Pt–Sc 33.8 per nm² at 2.44–3.07 Å", "structure": {"cell_A": [[0.0, 7.882, 0.0], [-11.651, 0.0, 0.0], [0.0, 0.0, 38.4]], "symbols": "Sc Sc Si Si Sc Sc Sc Sc Si Si Si Si Sc Sc Sc Sc Sc Sc Si Si Sc Sc Sc Sc Si Si Si Si Sc Sc Sc Sc Sc Sc Si Si Sc Sc Sc Sc Si Si Si Si Sc Sc Sc Sc Sc Sc Si Si Sc Sc Sc Sc Si Si Si Si Sc Sc Sc Sc Pt Pt Pt Pt Pt Pt Pt Pt Pt Pt Pt Pt Pt Pt Pt Pt Pt Pt Pt Pt Pt Pt Pt Pt Pt Pt Pt Pt Pt Pt Pt Pt Pt Pt Pt Pt Pt Pt Pt Pt Pt Pt Pt Pt Pt Pt Pt Pt Pt Pt Pt Pt Pt Pt Pt Pt Pt Pt Pt Pt Pt Pt Pt Pt Pt Pt Pt Pt Pt Pt Pt Pt", "substrate_atoms": 64, "positions_from_the_learned_potential_A": [[-1.46, 6.18, 7.34], [-4.37, 1.7, 7.35], [-1.45, 0.97, 7.45], [-4.38, 6.91, 7.45], [-1.46, 2.97, 9.06], [-4.37, 4.91, 9.06], [-5.82, 7.88, 9.66], [-2.91, 0.0, 9.66], [-4.37, 2.41, 10.0], [-1.46, 5.48, 9.99], [-1.45, 1.56, 11.52], [-4.36, 6.33, 11.52], [-5.82, 3.94, 11.91], [-2.91, 3.94, 11.91], [-4.37, 0.95, 12.53], [-1.46, 6.93, 12.53], [-1.46, 1.9, 14.18], [-4.37, 5.98, 14.18], [-1.46, 4.77, 14.18], [-4.37, 3.11, 14.18], [-1.41, 6.95, 15.83], [-4.36, 0.92, 15.85], [-5.81, 3.77, 16.45], [-2.91, 4.08, 16.37], [-4.64, 6.32, 16.87], [-1.69, 1.59, 16.91], [-1.36, 5.45, 18.18], [-3.95, 2.33, 18.16], [-5.83, 0.43, 19.28], [-2.85, 7.75, 18.8], [-4.35, 4.89, 19.19], [-1.41, 3.01, 19.69], [-7.29, 6.18, 7.34], [-10.19, 1.7, 7.35], [-7.28, 0.97, 7.45], [-10.2, 6.91, 7.45], [-7.28, 2.97, 9.06], [-10.19, 4.91, 9.06], [-11.65, 7.88, 9.66], [-8.74, 0.0, 9.66], [-10.19, 2.41, 10.0], [-7.28, 5.48, 9.99], [-7.28, 1.56, 11.52], [-10.19, 6.33, 11.52], [-11.65, 3.94, 11.91], [-8.74, 3.94, 11.91], [-10.19, 0.95, 12.53], [-7.28, 6.93, 12.53], [-7.28, 1.9, 14.18], [-10.19, 5.98, 14.18], [-7.28, 4.77, 14.18], [-10.19, 3.11, 14.18], [-7.26, 6.97, 15.82], [-10.13, 0.91, 15.77], [-0.01, 3.83, 16.39], [-8.71, 4.08, 16.42], [-10.29, 6.31, 16.78], [-7.48, 1.58, 16.95], [-6.91, 5.56, 18.16], [-10.0, 2.3, 18.08], [-11.59, 0.06, 18.67], [-8.7, 7.59, 18.75], [-10.38, 4.82, 19.15], [-7.67, 3.1, 19.46], [-0.36, 2.45, 31.06], [-10.07, 2.45, 29.13], [-0.36, 2.46, 27.15], [-10.07, 2.4, 25.17], [-0.45, 2.38, 22.98], [-10.36, 2.17, 20.41], [-2.31, 4.42, 31.06], [-0.36, 4.42, 29.13], [-2.31, 4.43, 27.15], [-0.39, 4.4, 25.21], [-2.17, 4.44, 23.2], [-11.6, 4.48, 21.4], [-0.36, 6.4, 31.06], [-10.07, 6.4, 29.13], [-0.36, 6.4, 27.15], [-10.08, 6.5, 25.18], [-0.39, 6.51, 23.09], [-10.32, 6.95, 20.81], [-2.31, 0.48, 31.06], [-0.36, 0.48, 29.13], [-2.31, 0.48, 27.15], [-0.38, 0.52, 25.07], [-2.47, 0.36, 23.06], [-1.03, 0.63, 20.92], [-4.25, 2.45, 31.06], [-2.3, 2.45, 29.13], [-4.25, 2.46, 27.15], [-2.27, 2.41, 25.14], [-4.17, 2.37, 23.21], [-3.66, 1.87, 20.51], [-6.19, 4.42, 31.06], [-4.25, 4.42, 29.13], [-6.19, 4.43, 27.15], [-4.25, 4.34, 25.21], [-6.33, 4.51, 23.19], [-4.22, 4.42, 21.58], [-4.25, 6.4, 31.06], [-2.3, 6.4, 29.13], [-4.25, 6.4, 27.15], [-2.25, 6.42, 25.21], [-4.25, 6.29, 23.45], [-2.01, 5.76, 20.44], [-6.19, 0.48, 31.06], [-4.25, 0.48, 29.13], [-6.19, 0.48, 27.15], [-4.27, 0.49, 25.17], [-6.09, 0.34, 22.99], [-4.25, 7.15, 20.98], [-8.13, 2.45, 31.06], [-6.19, 2.45, 29.13], [-8.13, 2.46, 27.15], [-6.22, 2.43, 25.12], [-8.2, 2.55, 23.02], [-6.12, 2.46, 21.29], [-10.07, 4.42, 31.06], [-8.13, 4.42, 29.13], [-10.07, 4.43, 27.15], [-8.12, 4.42, 25.2], [-10.09, 4.45, 23.47], [-8.82, 4.63, 21.21], [-8.13, 6.4, 31.06], [-6.19, 6.4, 29.13], [-8.13, 6.4, 27.15], [-6.26, 6.43, 25.19], [-8.19, 6.5, 23.05], [-6.62, 5.89, 20.49], [-10.07, 0.48, 31.06], [-8.13, 0.48, 29.13], [-10.07, 0.48, 27.15], [-8.11, 0.53, 25.06], [-10.1, 0.6, 23.05], [-8.02, 0.61, 21.06]], "relaxed_positions_A": [[-1.46, 6.18, 7.34], [-4.37, 1.7, 7.35], [-1.45, 0.97, 7.45], [-4.38, 6.91, 7.45], [-1.46, 2.97, 9.06], [-4.37, 4.91, 9.06], [-5.82, 7.88, 9.66], [-2.91, 0.0, 9.66], [-4.37, 2.41, 10.0], [-1.46, 5.48, 9.99], [-1.45, 1.56, 11.52], [-4.36, 6.33, 11.52], [-5.82, 3.94, 11.91], [-2.91, 3.94, 11.91], [-4.37, 0.95, 12.53], [-1.46, 6.93, 12.53], [-1.46, 1.9, 14.18], [-4.37, 5.98, 14.18], [-1.46, 4.77, 14.18], [-4.37, 3.11, 14.18], [-1.4, 6.93, 15.87], [-4.35, 0.92, 15.85], [-5.8, 3.72, 16.44], [-2.92, 4.1, 16.35], [-4.66, 6.29, 16.9], [-1.72, 1.59, 16.93], [-1.36, 5.43, 18.22], [-3.86, 2.31, 18.17], [-5.81, 0.48, 19.25], [-2.84, 7.71, 18.84], [-4.31, 4.83, 19.23], [-1.35, 3.0, 19.67], [-7.29, 6.18, 7.34], [-10.19, 1.7, 7.35], [-7.28, 0.97, 7.45], [-10.2, 6.91, 7.45], [-7.28, 2.97, 9.06], [-10.19, 4.91, 9.06], [-11.65, 7.88, 9.66], [-8.74, 0.0, 9.66], [-10.19, 2.41, 10.0], [-7.28, 5.48, 9.99], [-7.28, 1.56, 11.52], [-10.19, 6.33, 11.52], [-11.65, 3.94, 11.91], [-8.74, 3.94, 11.91], [-10.19, 0.95, 12.53], [-7.28, 6.93, 12.53], [-7.28, 1.9, 14.18], [-10.19, 5.98, 14.18], [-7.28, 4.77, 14.18], [-10.19, 3.11, 14.18], [-7.26, 6.98, 15.82], [-10.1, 0.92, 15.81], [-0.02, 3.82, 16.43], [-8.71, 4.1, 16.43], [-10.28, 6.31, 16.82], [-7.48, 1.59, 16.99], [-6.82, 5.58, 18.14], [-9.97, 2.32, 18.15], [-11.57, 0.08, 18.67], [-8.66, 7.56, 18.77], [-10.38, 4.84, 19.19], [-7.63, 3.16, 19.49], [-0.36, 2.46, 31.07], [-10.07, 2.46, 29.14], [-0.36, 2.46, 27.16], [-10.07, 2.41, 25.19], [-0.42, 2.37, 23.03], [-10.32, 2.19, 20.51], [-2.31, 4.43, 31.07], [-0.36, 4.43, 29.14], [-2.31, 4.43, 27.16], [-0.38, 4.41, 25.23], [-2.18, 4.42, 23.22], [-11.64, 4.48, 21.42], [-0.36, 6.4, 31.07], [-10.07, 6.4, 29.14], [-0.36, 6.4, 27.16], [-10.07, 6.48, 25.2], [-0.38, 6.5, 23.14], [-10.35, 6.97, 20.84], [-2.31, 0.49, 31.07], [-0.36, 0.49, 29.14], [-2.31, 0.49, 27.16], [-0.37, 0.51, 25.1], [-2.44, 0.39, 23.07], [-1.01, 0.63, 20.91], [-4.25, 2.46, 31.07], [-2.31, 2.46, 29.14], [-4.25, 2.46, 27.16], [-2.26, 2.42, 25.16], [-4.2, 2.37, 23.25], [-3.61, 1.9, 20.56], [-6.19, 4.43, 31.07], [-4.25, 4.43, 29.14], [-6.19, 4.43, 27.16], [-4.24, 4.35, 25.23], [-6.33, 4.5, 23.23], [-4.25, 4.44, 21.64], [-4.25, 6.4, 31.07], [-2.31, 6.4, 29.14], [-4.25, 6.4, 27.16], [-2.26, 6.42, 25.23], [-4.25, 6.33, 23.46], [-2.05, 5.74, 20.5], [-6.19, 0.49, 31.07], [-4.25, 0.49, 29.14], [-6.19, 0.49, 27.16], [-4.26, 0.51, 25.2], [-6.11, 0.37, 23.07], [-4.29, 7.18, 21.0], [-8.13, 2.46, 31.07], [-6.19, 2.46, 29.14], [-8.13, 2.46, 27.16], [-6.23, 2.44, 25.15], [-8.18, 2.54, 23.06], [-6.1, 2.42, 21.29], [-10.07, 4.43, 31.07], [-8.13, 4.43, 29.14], [-10.07, 4.43, 27.16], [-8.13, 4.42, 25.22], [-10.1, 4.44, 23.47], [-8.8, 4.65, 21.24], [-8.13, 6.4, 31.07], [-6.19, 6.4, 29.14], [-8.13, 6.4, 27.16], [-6.25, 6.43, 25.22], [-8.16, 6.49, 23.1], [-6.63, 5.93, 20.46], [-10.07, 0.49, 31.07], [-8.13, 0.49, 29.14], [-10.07, 0.49, 27.16], [-8.12, 0.52, 25.11], [-10.08, 0.58, 23.1], [-8.04, 0.58, 21.09]], "largest_force_eV_per_A": 0.024}, "notes_on_the_results": {"warnings": ["The joined cell has rearranged, moving an atom of Pt in Pt by 1.6 Å, and another search could end elsewhere."]}, "run_times": ["structure search with the learned potential PET-MAD and D3 (136 atoms): 357 s on 16 vCPUs (AMD EPYC).", "r²SCAN+rVV10 relaxation of a slab in our DFT code, 7 runs (64 to 136 atoms): 75 to 775 s each on 16 vCPUs (AMD EPYC).", "r²SCAN+rVV10 single point of a slab in our DFT code, 7 runs (64 to 136 atoms): 59 to 564 s each on 16 vCPUs (AMD EPYC)."]}